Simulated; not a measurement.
{"formula": "AgGaSe2", "space_group": "I-42d", "property": "relaxed structure and ground state", "method": {"name": "r²SCAN+rVV10", "program": "dft", "in_general": "The crystal is relaxed with density functional theory in a plane-wave PAW code, using r²SCAN+rVV10, with spin. That is r²SCAN, a meta-GGA functional, with the nonlocal rVV10 term for dispersion forces. DFT starts from a learned potential's guess (PET-MAD or PET-OMat) where that lies near the starting structure, and from the starting structure too where the guess goes far. A few collinear magnetic orders are tried wherever a moment survives, and the relaxation keeps the starting symmetry unless such an order lowers it. All this is at 0 K, for perfectly ordered crystals, without zero-point energy, spin–orbit coupling or a Hubbard U."}, "structure": {"cell": {"a": 5.989, "c": 10.919}, "sites": [["Ag", "4a", 0, 0, 0], ["Ga", "4b", 0, 0, 0.5], ["Se", "8d", 0.2813, 0.25, 0.125]], "relaxed_in": "r²SCAN+rVV10", "starting_structure": "a measured one from the Crystallography Open Database", "before_relaxation": {"space_group": "I-42d", "cell": {"a": 5.973, "c": 10.88}, "sites": [["Ag", "4a", 0, 0, 0], ["Ga", "4b", 0, 0, 0.5], ["Se", "8d", 0.27, 0.25, 0.125]]}}, "values": {"volume_Å3_per_atom": 24.47, "density_g_per_cm3": 5.69, "formation_energy_eV_per_atom": -0.515, "cohesive_energy_eV_per_atom": 3.42, "band_gap_eV": 0.84, "least_direct_gap_eV": 0.84, "magnetic_order": "none"}, "measured": ["Measured at an unlisted temperature: a = 5.973 Å and c = 10.880 Å (Hahn et al., Zeitschrift für anorganische und allgemeine Chemie, 1953; COD 1509351). The relaxed volume is 0.9% larger. In the measured cell, the relaxed fractional coordinates put every atom within 0.07 Å of its measured place."], "notes_on_the_results": {"notes": ["Relaxed AgGaSe₂: space group I-42d, 8 atoms in the primitive cell, 24.47 Å³ per atom, 5.69 g/cm³", "Neighbours: Ag has 4 Se at 2.63 Å [AgSe₄ tetrahedron, angles 106 to 118°]. Ga has 4 Se at 2.41 Å [GaSe₄ tetrahedron]. Se has 2 Ga at 2.41 Å and 2 Ag at 2.63 Å.", "Formation energy: −0.515 eV per atom, from fcc Ag (space group Fm-3m), α-Ga (space group Cmce) and trigonal Se (space group P3_121).", "Magnetism: no moments survive from a start with parallel spins.", "Band gap (r²SCAN+rVV10): 0.84 eV, direct, at Γ."]}, "run_times": {"this_calculation": ["r²SCAN+rVV10 single point, 3 runs (8 atoms): from 20 s (200 k-points) to 37 s (75 k-points, spin-polarised) on 4 vCPUs (Intel Xeon), summing to 93 s.", "r²SCAN+rVV10 relaxation (8 atoms, 5×5×5 k-mesh, 4 steps): 86 s on 4 vCPUs (Intel Xeon).", "r²SCAN+rVV10 single point with band energies, 2 runs (8 atoms, 147 k-points): 29 s (bands at 3 k-points) and 34 s (bands at 70 k-points) on 4 vCPUs.", "Together these used 16 vCPU-minutes."]}}